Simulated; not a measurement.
{"material": "amorphous SiO₂/largely crystalline HfO₂ with an oxide layer of 50% Be and 50% Y", "family": "dipole layers between amorphous silica and largely crystalline hafnia", "design": {"dopant": "Be", "codopant": "Y", "share": 50}, "added_cations_1e14_per_cm2": {"Be": 3.63, "Y": 3.63}, "method": "Learned potentials made this structure. NEP89 quenched the two films, and PET-MAD relaxed them, and then, with every mass set to 25 u, melted the middle of the stack at 5000 K, held it at 3200 K for 4.5 ps, cooled it to 1400 K in 9 ps and then to 100 K, and relaxed it. r²SCAN at 500 eV (PAW, Γ point, dipole correction) then relaxed it for up to 12 steps, towards 0.12 eV/Å. Atoms tagged 0 stayed where the potentials put them, and those tagged 2 moved as one body. The undoped stacks' and crystalline oxides' values were calculated beforehand in the DFT code, with the same PAW files. A threshold shift is the vacuum step of a blank, which is the same stack with a layer of HfO₂, less this stack's.", "check_against_measurements": "This method missed its check: for six elements, differences between mean shifts were 0.32 V off, where 0.25 was allowed and predicting no change gives 0.44. That supports a large change's direction, and not its size. The other quantities are unchecked. No measured shift was compared for Be. Measured with Y alone, in other stacks: −0.14 V for 0.1 nm of its oxide, and −0.22 V for 0.7 nm (Zheng et al., IEEE Transactions on Electron Devices, 2022).", "limits": "There is no silicon channel, gate metal or fixed charge, and the layer was put at the interface by hand. The potentials have no explicit long-range electrostatics. PET-MAD's energies favour large dipoles more than r²SCAN's do, so it probably exaggerates differences between layers. The slab's free faces can set its gap. The melt's height is fixed by an assumed volume for each oxide, which the added thickness mostly repeats.", "note": "This is one small glass. Its step scatters from glass to glass by 0.6 to 1.2 V, depending on the layer, so only the mean of many is a prediction. A state's shares are as the DFT code divides it among the atoms, and another division would give other shares.", "zero_of_the_shifts": "The blank only adds HfO₂ to HfO₂, which should shift nothing, yet its vacuum step lies 0.26 ± 0.05 V from that of the stack with no layer, for an unknown cause. So the zero of these shifts is unsure by about that much, and those from the blank were mostly more negative than the measured ones. This layer's mean shift is negative from the blank and positive from the stack with no layer, so the calculation doesn't show which way it moves a threshold.", "threshold_shift_of_all_cells_V": {"mean": -0.148, "standard_error": 0.07, "cells": 128, "mean_from_the_stack_with_no_layer": 0.117}, "r2SCAN": {"vacuum_step_hafnia_less_silica_eV": -1.192, "slab_gap_eV": 4.436, "highest_filled_state_shares": {"Si": 0.01, "O": 0.93, "Hf": 0.04, "Y": 0.01, "Be": 0.01}, "lowest_empty_state_shares": {"Si": 0.01, "O": 0.42, "Hf": 0.53, "Y": 0.04, "Be": 0.0}, "threshold_shift_V": -0.74, "largest_force_left_eV_per_angstrom": 0.715, "dopants": {"Be": {"effective_coordination_number": 3.18, "oxygen_bond_angstrom": 1.572, "share_of_its_oxygens_on_Si": 0.31, "share_of_its_oxygens_on_Hf": 0.77}, "Y": {"effective_coordination_number": 4.81, "oxygen_bond_angstrom": 2.235, "share_of_its_oxygens_on_Si": 0.44, "share_of_its_oxygens_on_Hf": 0.78}}, "Si_O_Si_bridges": 42, "oxygens_on_one_Si": 12, "O_O_bonds": 0}, "structure_from_the_learned_potentials": {"cell_angstrom": [10.5, 10.5, 28.0], "elements": "Si O O O O Si Si O O O Si O Si O O Si Si O Si Si O O O O O O O Si O O Si O O O O O O O Si O Si Si O O Si O Si O O O O Si O O O O Si O O O Si O O Si O O Si O O Si Si Si O Hf Hf O O O O O O O O Hf O Hf O O O O O Hf O Hf O Hf O O O O O Hf Hf O O Hf Hf O O O O O Hf Hf O O O O Hf Hf O O O O Hf Hf O O O O Hf Hf O O Hf Hf O Hf Hf O O O Hf O Y Y Be Y O O Be Be O O O Be Y O O O O O", "tags": "000001011011011100101010101100101100001101100101011011011110000110100100221222121111112221212121122121112212111222111122122112111222222112212211111111111111111111", "positions_angstrom": [[2.89, 8.423, 5.704], [7.888, 6.806, 6.052], [8.286, 2.009, 7.03], [9.665, 8.575, 5.556], [4.387, 8.602, 5.129], [8.781, 9.965, 12.974], [6.776, 9.222, 8.586], [4.23, 3.305, 9.741], [3.91, 3.362, 12.732], [8.072, 8.752, 7.722], [10.053, 7.253, 12.003], [9.448, 6.977, 10.489], [1.938, 3.24, 6.771], [6.409, 2.043, 10.454], [6.701, 4.832, 13.178], [8.164, 6.481, 9.586], [1.843, 8.073, 8.245], [3.144, 2.26, 6.291], [6.277, 5.878, 11.945], [1.388, 6.0, 6.246], [3.483, 0.67, 13.967], [4.971, 0.527, 5.539], [0.543, 10.301, 10.639], [1.742, 9.541, 5.347], [7.524, 2.238, 13.077], [8.966, 5.626, 8.24], [7.382, 5.45, 10.719], [10.302, 1.641, 14.521], [0.643, 9.047, 7.704], [0.4, 2.81, 6.467], [0.365, 1.36, 10.098], [2.182, 4.626, 6.008], [5.377, 0.344, 12.207], [3.288, 1.047, 16.715], [7.006, 9.18, 5.294], [5.868, 2.868, 5.983], [1.496, 6.551, 7.777], [10.315, 5.756, 5.948], [1.636, 9.166, 11.046], [6.98, 7.622, 9.371], [8.16, 8.385, 6.127], [6.612, 0.552, 11.126], [8.039, 0.037, 11.638], [10.125, 0.452, 6.076], [8.85, 5.644, 6.617], [1.91, 1.916, 10.259], [0.329, 9.528, 6.166], [2.188, 8.363, 9.752], [4.987, 1.571, 8.042], [2.927, 9.794, 11.777], [2.653, 5.558, 13.424], [9.874, 1.693, 7.048], [9.872, 2.324, 10.895], [4.438, 8.723, 13.653], [2.157, 7.042, 5.269], [6.502, 7.359, 12.498], [4.034, 10.118, 12.896], [2.344, 4.51, 10.919], [6.407, 10.173, 9.774], [5.635, 9.435, 7.459], [4.702, 1.822, 6.45], [6.578, 3.609, 8.345], [3.113, 8.473, 7.321], [3.387, 4.758, 12.186], [9.229, 8.441, 12.716], [1.97, 3.516, 8.356], [2.602, 3.318, 9.835], [10.328, 1.296, 8.533], [8.047, 4.34, 6.153], [5.558, 2.621, 9.168], [7.188, 3.207, 6.875], [5.518, 9.542, 5.845], [3.464, 2.156, 21.044], [10.464, 0.685, 22.437], [0.183, 5.139, 14.793], [6.96, 2.155, 21.048], [5.209, 4.643, 22.813], [5.215, 7.084, 22.864], [9.917, 6.572, 18.067], [5.216, 9.892, 22.81], [5.628, 6.994, 15.037], [1.684, 3.518, 19.157], [9.093, 1.452, 15.554], [3.403, 10.06, 18.61], [8.633, 8.789, 19.212], [0.048, 4.782, 18.619], [10.461, 4.683, 20.856], [10.458, 7.407, 21.051], [10.469, 9.934, 20.852], [6.954, 9.427, 17.068], [1.717, 9.89, 22.808], [6.783, 4.824, 18.805], [3.461, 4.684, 20.858], [3.465, 4.964, 18.616], [10.462, 2.158, 21.05], [6.897, 10.387, 18.846], [1.78, 8.758, 19.237], [3.462, 7.404, 21.054], [8.71, 4.643, 22.812], [8.66, 3.726, 18.993], [6.966, 7.403, 21.045], [10.407, 10.452, 18.847], [6.88, 5.36, 15.232], [5.186, 6.037, 19.055], [1.716, 1.831, 22.86], [3.465, 0.685, 22.435], [1.642, 2.322, 17.371], [8.708, 7.087, 22.871], [7.017, 5.981, 17.205], [5.671, 1.178, 15.475], [5.04, 0.833, 18.659], [3.468, 9.929, 20.853], [6.962, 5.937, 22.44], [8.71, 3.273, 21.339], [1.798, 0.801, 18.794], [1.18, 6.788, 15.59], [3.524, 6.272, 16.99], [8.632, 0.862, 19.368], [6.961, 0.687, 22.439], [8.712, 8.523, 21.336], [5.215, 8.877, 19.179], [1.71, 4.639, 22.812], [8.716, 9.896, 22.804], [5.356, 3.478, 18.962], [5.072, 2.222, 17.139], [1.712, 8.52, 21.336], [0.597, 4.156, 16.732], [1.242, 1.477, 15.355], [3.422, 3.482, 17.231], [5.21, 1.836, 22.866], [5.211, 3.275, 21.338], [5.215, 8.521, 21.337], [1.706, 7.082, 22.866], [6.963, 9.933, 20.855], [10.457, 5.935, 22.442], [7.442, 0.404, 15.757], [1.742, 6.017, 18.857], [1.713, 3.273, 21.336], [3.459, 5.935, 22.444], [10.218, 1.788, 17.859], [8.71, 1.836, 22.866], [6.963, 4.681, 20.857], [1.536, 7.543, 17.542], [5.895, 3.758, 15.789], [5.384, 7.563, 17.422], [3.263, 7.021, 14.82], [5.778, 7.902, 13.702], [8.793, 3.593, 12.186], [10.35, 3.19, 13.922], [10.092, 5.859, 12.863], [8.689, 2.088, 18.317], [2.722, 0.907, 15.236], [10.435, 8.985, 17.417], [8.843, 5.315, 15.241], [1.035, 7.946, 11.937], [9.4, 8.009, 18.142], [5.558, 2.525, 13.693], [3.212, 8.759, 17.042], [7.663, 9.807, 14.141], [7.227, 1.668, 17.564], [4.699, 5.629, 11.629], [10.051, 0.441, 13.412]]}, "structure_after_r2SCAN": {"cell_angstrom": [10.5, 10.5, 28.0], "elements": "Si O O O O Si Si O O O Si O Si O O Si Si O Si Si O O O O O O O Si O O Si O O O O O O O Si O Si Si O O Si O Si O O O O Si O O O O Si O O O Si O O Si O O Si O O Si Si Si O Hf Hf O O O O O O O O Hf O Hf O O O O O Hf O Hf O Hf O O O O O Hf Hf O O Hf Hf O O O O O Hf Hf O O O O Hf Hf O O O O Hf Hf O O O O Hf Hf O O Hf Hf O Hf Hf O O O Hf O Y Y Be Y O O Be Be O O O Be Y O O O O O", "tags": "000001011011011100101010101100101100001101100101011011011110000110100100221222121111112221212121122121112212111222111122122112111222222112212211111111111111111111", "positions_angstrom": [[2.89, 8.423, 5.704], [7.888, 6.806, 6.052], [8.286, 2.009, 7.03], [9.665, 8.575, 5.556], [4.387, 8.602, 5.129], [8.816, 10.029, 12.888], [6.776, 9.222, 8.586], [4.214, 3.301, 9.77], [3.69, 3.569, 12.692], [8.072, 8.752, 7.722], [10.034, 7.346, 11.839], [9.401, 7.146, 10.338], [1.938, 3.24, 6.771], [6.415, 2.158, 10.485], [6.644, 4.853, 13.05], [8.124, 6.529, 9.519], [1.843, 8.073, 8.245], [3.144, 2.26, 6.291], [6.252, 5.951, 11.839], [1.388, 6.0, 6.246], [3.514, 0.755, 13.797], [4.971, 0.527, 5.539], [0.508, 10.365, 10.586], [1.742, 9.541, 5.347], [7.617, 2.242, 13.378], [8.966, 5.626, 8.24], [7.341, 5.495, 10.619], [10.414, 1.714, 14.338], [0.643, 9.047, 7.704], [0.4, 2.81, 6.467], [0.309, 1.439, 10.104], [2.182, 4.626, 6.008], [5.399, 0.465, 12.054], [3.377, 1.346, 16.504], [7.006, 9.18, 5.294], [5.868, 2.868, 5.983], [1.496, 6.551, 7.777], [10.315, 5.756, 5.948], [1.621, 9.259, 10.972], [6.903, 7.661, 9.343], [8.16, 8.385, 6.127], [6.673, 0.621, 11.031], [8.095, 0.153, 11.553], [10.125, 0.452, 6.076], [8.85, 5.644, 6.617], [1.838, 2.029, 10.333], [0.329, 9.528, 6.166], [2.201, 8.394, 9.736], [4.987, 1.571, 8.042], [2.925, 9.936, 11.621], [2.436, 5.755, 13.258], [9.874, 1.693, 7.048], [9.776, 2.396, 10.861], [4.524, 8.848, 13.368], [2.157, 7.042, 5.269], [6.588, 7.427, 12.32], [4.052, 10.24, 12.717], [2.31, 4.688, 10.762], [6.461, 10.287, 9.687], [5.635, 9.435, 7.459], [4.702, 1.822, 6.45], [6.578, 3.609, 8.345], [3.113, 8.473, 7.321], [3.256, 4.964, 12.079], [9.215, 8.492, 12.631], [1.97, 3.516, 8.356], [2.576, 3.378, 9.833], [10.328, 1.296, 8.533], [8.047, 4.34, 6.153], [5.539, 2.648, 9.152], [7.188, 3.207, 6.875], [5.518, 9.542, 5.845], [3.44, 2.575, 20.607], [10.439, 1.104, 22.0], [0.392, 5.365, 14.495], [6.935, 2.574, 20.611], [5.184, 5.062, 22.377], [5.19, 7.503, 22.428], [9.947, 6.973, 17.677], [5.191, 10.311, 22.373], [5.712, 7.231, 14.788], [1.709, 3.936, 18.758], [9.27, 1.487, 15.427], [3.421, 10.43, 18.197], [8.565, 9.188, 18.743], [0.064, 5.168, 18.228], [10.436, 5.102, 20.42], [10.434, 7.826, 20.614], [10.444, 10.354, 20.416], [6.788, 9.949, 16.572], [1.692, 10.309, 22.371], [6.766, 5.192, 18.296], [3.436, 5.103, 20.421], [3.498, 5.361, 18.208], [10.437, 2.577, 20.614], [6.925, 10.784, 18.401], [1.764, 9.168, 18.805], [3.437, 7.824, 20.617], [8.685, 5.062, 22.375], [8.649, 4.128, 18.568], [6.942, 7.822, 20.608], [10.392, 10.872, 18.424], [7.071, 5.726, 15.109], [5.229, 6.426, 18.578], [1.691, 2.25, 22.423], [3.44, 1.104, 21.998], [1.703, 2.677, 17.055], [8.683, 7.506, 22.435], [7.286, 6.614, 16.936], [5.577, 1.863, 15.128], [5.069, 1.231, 18.406], [3.443, 10.348, 20.416], [6.938, 6.356, 22.004], [8.686, 3.692, 20.902], [1.793, 1.178, 18.459], [1.165, 7.11, 15.234], [3.609, 6.604, 16.566], [8.646, 1.273, 18.967], [6.936, 1.106, 22.002], [8.687, 8.942, 20.899], [5.169, 9.262, 18.75], [1.685, 5.058, 22.376], [8.691, 10.315, 22.368], [5.257, 3.889, 18.713], [5.092, 2.626, 16.948], [1.687, 8.94, 20.899], [0.701, 4.501, 16.346], [1.348, 1.604, 15.142], [3.444, 3.851, 16.827], [5.185, 2.255, 22.43], [5.186, 3.694, 20.902], [5.19, 8.94, 20.901], [1.681, 7.501, 22.429], [6.938, 10.352, 20.419], [10.432, 6.354, 22.005], [7.39, 0.991, 15.249], [1.758, 6.413, 18.414], [1.688, 3.692, 20.9], [3.434, 6.354, 22.007], [10.267, 2.286, 17.549], [8.685, 2.255, 22.429], [6.938, 5.1, 20.42], [1.456, 7.967, 17.158], [6.218, 4.349, 16.213], [5.465, 7.984, 17.013], [3.278, 7.305, 14.565], [5.888, 8.082, 13.483], [8.816, 3.681, 12.25], [10.444, 3.252, 13.721], [10.079, 5.886, 12.55], [8.713, 2.511, 17.946], [2.819, 1.066, 15.077], [10.397, 9.379, 16.997], [8.973, 5.476, 14.872], [1.018, 8.048, 11.867], [9.344, 8.392, 17.691], [5.511, 2.734, 13.23], [3.148, 9.116, 16.572], [7.637, 9.916, 13.99], [7.253, 2.051, 17.174], [4.635, 5.786, 11.602], [10.119, 0.48, 13.264]]}, "run_times": ["melt and quench of 2 cells with the learned potential PET-MAD, 64 runs (162 atoms): 2,547 to 5,842 s each on 4 vCPUs (AMD EPYC, Intel Xeon).", "r²SCAN relaxation, 128 runs (162 atoms): 96 to 943 s each on 16 vCPUs (AMD EPYC, Intel Xeon).", "HSE06 single point, 4 runs (162 atoms): 410 to 901 s each on 16 vCPUs (AMD EPYC, Intel Xeon)."]}